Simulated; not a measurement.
{"what": "The passage of one V atom through graphene with a single C vacancy whose 3 rim atoms are replaced by N.", "series": ["Metals through graphene with a single C vacancy whose 3 rim atoms are replaced by N (the metal changes)", "V through openings in graphene (the opening changes)"], "method": "Plane-wave PAW DFT in our DFT code, with a smooth cutoff about 510 eV, Gaussian smearing of 0.05 eV, a dipole correction and a search for lower electronic states at each minimum and top. Structures, and every value that names no other method, are from r²SCAN+rVV10 on a shifted 2×2 k-mesh, at its own lattice constant. The values of HSE06+rVV10, rev-vdW-DF2, RPBE are single points at those structures, and not their own minima or saddles. HSE06's rVV10 has our DFT code's own fitted damping. RPBE has no dispersion. Each value under energies includes the change that r²SCAN+rVV10 gave on a shifted 4×4 k-mesh. The periodic cell is neutral, with one guest, and the sheet free-standing, with no substrate, metal film or field. Energies are static, with no zero-point or thermal terms, and with collinear spin and no spin–orbit coupling.", "search": "The learned potential PET-MAD-S 1.6 proposed the structures: it dropped the atom on up to ten spots of each face (or of one, where they're alike) and put it at 16 random places in the sheet, all within 2.3 Å of the defect's middle, and relaxed 13 ways through, of which 1 had its minima relaxed in DFT. The minima and tops given here were then relaxed in r²SCAN+rVV10, with every atom free and the cell fixed, the tops by a climbing elastic band. The atom was also dropped into the widest channel in r²SCAN+rVV10 itself. The path is the lowest over all those hops, which may be joined through copies by symmetry. Hops that looked far lower than the highest weren't climbed. No path was tried on which the atom stays behind in place of one of the sheet's, so a lower route may exist.", "lab_check": "The barriers are unchecked, as we found no measured one for a metal's passage through a known opening. Against related measurements, mostly on supported sheets or bulk crystals, r²SCAN+rVV10 missed two of our marks. Taking a top under the free atom's energy plus 0.3 eV as passable, it gave 4 of 5 reported outcomes (3 of them inferred with DFT's help), but not the only one that was blocked, Au at bilayer silica. For K on graphene it gave a binding 46% (0.46 eV) stronger, and a height just over 7% lower, than those on graphite, against marks of 25% and 7%. It met our marks on 6 bond lengths in graphene's holes (1.2% off on average; 4 are EXAFS fits of N-doped carbon powders) and on adatoms' sites and magnetism (5 of 6 right, but not Co's site).", "known_errors": "The search can miss a lower path or minimum. A second one, with other random starts and twice the effort, moved 5 of 58 random cases' barriers by over 0.1 eV: one down by 0.4 eV (53%), and four up by 8 to 14%. Another learned potential led DFT to a barrier over 0.1 eV lower in 2 of 27 (by 4 to 5%), and to such a deeper minimum in 1 of 28 (by 7% of its binding). Cells about twice as large moved 10 barriers by 0.05 eV on average (1.5% of their mean, but 45% of the smallest), and their binding energies by up to 7%, though the cases that depend most on the k-mesh weren't among them. In 4 cases VASP, on the same structures, differed by up to 0.02 eV in the barrier (at most 8%) and up to 0.13 eV in the binding energy (29% of that one).", "definitions": "A minimum counts if the guest has pulled none of the sheet's atoms from its place and lies within 3.1 Å of the defect's axis, or else only where no other was found. A landing is the lowest such one that an atom dropped from that side relaxed into, which can lie within the sheet, or at which the proposed paths stopped at over 0.5 Å from the middle on that side, if the way from there has the same top. A barrier is the path's top over that landing, so it leaves out the energy to get away again afterwards. The binding energy is the free atom's and the empty sheet's, less that of the deepest minimum that counts, which needn't lie on the path. A height is over the sheet's middle plane, as that lies about the atom. The solid metal is bcc V.", "empty_sheet": {"cell": "N3C68", "unstrained_lattice_constant_A": 2.455, "faces_are_alike": true, "widest_straight_channel_radius_to_the_nuclei_A": 1.5, "buckling_A": 0.37, "cell_moment_muB": {"r²SCAN+rVV10": 1.0, "HSE06+rVV10": 1.0, "rev-vdW-DF2": 0.68, "RPBE": 0.87}, "work_function_of_the_upper_face_eV": 4.62, "about": "This is the lowest form that was found from starts near the plain cut. One whose atoms have hopped to other sites could be lower.", "largest_move_as_the_opening_relaxed_A": 0.21}, "free_atom_moment_muB": {"r²SCAN+rVV10": 5.0, "HSE06+rVV10": 5.0, "rev-vdW-DF2": 5.0, "RPBE": 5.0}, "outcome": "In r²SCAN+rVV10 the opening holds the atom 5.0 eV more tightly than the perfect sheet does, so getting away costs more than passing.", "energies": {"barrier_from_above_eV": {"r²SCAN+rVV10": 2.7, "HSE06+rVV10": 2.87, "rev-vdW-DF2": 2.27, "RPBE": 2.47}, "binding_energy_eV": {"r²SCAN+rVV10": 6.05, "HSE06+rVV10": 5.84, "rev-vdW-DF2": 6.08, "RPBE": 5.32}, "top_over_the_free_atom_eV": {"r²SCAN+rVV10": -3.35, "HSE06+rVV10": -2.96, "rev-vdW-DF2": -3.81, "RPBE": -2.85}, "deepest_minimum_over_the_solid_metal_eV": {"r²SCAN+rVV10": -1.14}, "top_over_the_solid_metal_eV": {"r²SCAN+rVV10": 1.56}, "deepest_minimum_over_an_adatom_on_the_perfect_sheet_eV": {"r²SCAN+rVV10": -4.97, "HSE06+rVV10": -5.08, "rev-vdW-DF2": -4.82, "RPBE": -4.66}, "top_over_an_adatom_on_the_perfect_sheet_eV": {"r²SCAN+rVV10": -2.27, "HSE06+rVV10": -2.2, "rev-vdW-DF2": -2.54, "RPBE": -2.2}}, "agreement": {"barrier_from_above": "The 4 functionals span 0.60 eV (22% of r²SCAN+rVV10's value), and agree on the sign.", "binding_energy": "The 4 functionals span 0.76 eV (13% of r²SCAN+rVV10's value), and agree on the sign.", "top_over_the_free_atom": "The 4 functionals span 0.96 eV (29% of r²SCAN+rVV10's value), and agree on the sign."}, "rates": {"about": "log₁₀ of the passages a second of an atom at the upper landing, by Arrhenius's law with an assumed, and not calculated, attempt frequency of 10¹³ per second. It leaves out getting away on the far side, and the atom's leaving by easier ways.", "at_100_C": {"r²SCAN+rVV10": -23.5, "HSE06+rVV10": -25.8, "rev-vdW-DF2": -17.7, "RPBE": -20.4, "spread_in_decades": 8.1}, "at_400_C": {"r²SCAN+rVV10": -7.2, "HSE06+rVV10": -8.5, "rev-vdW-DF2": -4.0, "RPBE": -5.5, "spread_in_decades": 4.5}}, "landing_from_above": {"height_A": 1.28, "nearest_neighbours_A": {"N": [1.91, 1.91, 1.92]}, "guest_hirshfeld_moment_muB": 2.65, "guest_bader_charge_e": 1.29, "largest_move_of_a_sheet_atom_A": 0.62, "cell_moment_muB": {"r²SCAN+rVV10": 2.65, "HSE06+rVV10": 2.97, "rev-vdW-DF2": 2.39, "RPBE": 2.46}, "about_the_moments": "On so coarse a k-mesh a hybrid can give a sheet with little or no gap a false moment.", "work_function_of_the_upper_face_eV": 3.31}, "top_of_the_path": {"height_A": -0.29, "nearest_neighbours_A": {"N": [1.75, 1.8, 1.8], "C": [2.35, 2.35]}, "guest_hirshfeld_moment_muB": 1.93, "guest_bader_charge_e": 1.5, "largest_move_of_a_sheet_atom_A": 1.25, "cell_moment_muB": {"r²SCAN+rVV10": 2.0, "HSE06+rVV10": 2.0, "rev-vdW-DF2": 1.96, "RPBE": 2.0}, "work_function_of_the_upper_face_eV": 4.04, "energy_of_bending_the_sheet_alone_eV": 2.46}, "path": {"about": "From above to below, in r²SCAN+rVV10, without the finer mesh. Energies count from the landing from above, and the images' include the smearing's entropy.", "steps": [{"minimum_eV": 0.0, "height_A": 1.28, "nearest_neighbours_A": {"N": [1.91, 1.91, 1.92]}}, {"hop": "climbed", "top_eV": 2.62, "images_height_A": [1.28, 1.19, 0.94, -0.29, -1.21, -1.28], "images_eV": [0.0, 0.24, 0.85, 2.62, 0.18, 0.0], "images_cell_moment_muB": [2.6, 2.8, 3.9, 2.0, 2.7, 2.6]}, {"minimum_eV": 0.0, "height_A": -1.28, "nearest_neighbours_A": {"N": [1.91, 1.91, 1.92]}}], "crosses_this_far_from_the_axis_A": 0.2}, "structures": {"about": "Cartesian positions in Å, from r²SCAN+rVV10, of the guest and of 24 of the sheet's atoms about its way.", "cell": [[14.728, 0.0, 0.0], [-7.364, 12.755, 0.0], [0.0, 0.0, 14.0]], "empty": ["N 1.30 -0.75 -0.04", "C -1.17 2.14 -0.05", "N -0.01 1.50 -0.17", "C -1.22 3.56 -0.01", "C 1.27 -2.08 0.02", "C 2.47 -2.84 0.02", "C 2.44 -0.06 -0.05", "C 3.70 -0.72 -0.03", "C 1.16 2.13 -0.10", "C 2.41 1.39 -0.09", "C 0.00 4.27 -0.02", "C 1.22 3.56 -0.03", "C 3.70 -2.13 0.00", "C 3.64 2.10 -0.06", "C -3.69 -0.72 0.01", "C -3.69 -2.13 0.02", "C -2.47 -2.83 0.03", "C -2.44 -0.05 0.07", "N -1.30 -0.74 0.20", "C -3.65 2.10 0.01", "C -2.41 1.39 0.01", "C 0.00 -4.20 0.05", "C -1.26 -2.08 0.10", "C 0.00 -2.78 0.07"], "landing_from_above": ["V 0.01 0.00 1.54", "N 1.36 -0.78 0.43", "C -1.21 2.17 0.22", "N 0.00 1.57 0.44", "C -1.23 3.56 0.03", "C 1.27 -2.13 0.21", "C 2.47 -2.85 0.02", "C 2.48 -0.04 0.21", "C 3.70 -0.72 0.02", "C 1.21 2.17 0.21", "C 2.43 1.40 0.20", "C 0.00 4.27 -0.03", "C 1.23 3.56 0.02", "C 3.70 -2.13 -0.03", "C 3.66 2.11 0.06", "C -3.70 -0.72 0.04", "C -3.70 -2.13 -0.01", "C -2.47 -2.85 0.04", "C -2.48 -0.04 0.23", "N -1.36 -0.78 0.45", "C -3.66 2.11 0.08", "C -2.43 1.40 0.22", "C 0.00 -4.23 0.07", "C -1.27 -2.13 0.23", "C 0.00 -2.80 0.20"], "top_of_the_path": ["V 0.21 -0.12 -0.59", "N 1.62 -0.93 -1.23", "C -1.23 2.19 0.07", "N -0.02 1.60 -0.10", "C -1.24 3.59 0.13", "C 1.32 -2.18 -0.56", "C 2.50 -2.87 -0.23", "C 2.55 -0.06 -0.56", "C 3.73 -0.73 -0.23", "C 1.21 2.19 -0.21", "C 2.42 1.39 -0.37", "C 0.00 4.28 0.07", "C 1.23 3.58 -0.08", "C 3.72 -2.15 -0.18", "C 3.66 2.11 -0.17", "C -3.73 -0.72 0.13", "C -3.71 -2.14 0.06", "C -2.49 -2.86 -0.08", "C -2.51 -0.03 0.07", "N -1.40 -0.78 -0.10", "C -3.68 2.12 0.20", "C -2.44 1.41 0.13", "C 0.00 -4.22 -0.17", "C -1.29 -2.15 -0.21", "C 0.01 -2.79 -0.37"]}, "run_times": ["relaxation with r²SCAN+rVV10 in our DFT code (2 atoms): 4 s on 8 vCPUs (AMD EPYC).", "starting structures, relaxed by the learned potential PET-MAD-S 1.6 (71 atoms): 63 s on 4 vCPUs (AMD EPYC).", "r²SCAN+rVV10 relaxations in our DFT code, with searches for lower electronic states, 7 runs (71 to 72 atoms): 146 to 316 s each on 16 vCPUs (AMD EPYC).", "a search for resting places and paths, by the learned potential PET-MAD-S 1.6 (72 atoms): 604 s on 8 vCPUs (AMD EPYC).", "r²SCAN+rVV10 climbing elastic band in our DFT code, with a search for lower electronic states at its top (72 atoms): 987 s on 16 vCPUs (Intel Xeon).", "single points in our DFT code, with searches for lower electronic states, by r²SCAN+rVV10, rev-vdW-DF2, RPBE, 4 runs (1 to 72 atoms): 206 to 410 s each on 16 vCPUs (AMD EPYC).", "HSE06+rVV10 single point in our DFT code, started from r²SCAN+rVV10's, with searches for lower electronic states, 4 runs (1 to 72 atoms): 25 to 43 s each on one H200.", "single points in our DFT code, with searches for lower electronic states, by r²SCAN+rVV10 (71 atoms): 196 s on 16 vCPUs (AMD EPYC).", "r²SCAN+rVV10 relaxation of the solid metal in our DFT code (1 atoms): 11 s on 8 vCPUs (AMD EPYC)."]}